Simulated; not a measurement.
{"title": "AsH₃(g) → AsH₂* + H*, at the two atoms of one dimer (bare Si and bare Ge) on Si₀.₇₅Ge₀.₂₅(001)-2×1, strained to the lattice of Si (−1.0%)", "sort": "dissociative adsorption", "process": "epitaxy on Si₀.₇₅Ge₀.₂₅ from the vapour, or its doping, pretreatment or contamination", "equation": "AsH₃(g) → AsH₂* + H*", "surface": "Si₀.₇₅Ge₀.₂₅(001)-2×1, strained to the lattice of Si (−1.0%): rows of dimers, eight to a cell. It is clean. The site is the two atoms of one dimer (Si and Ge), which are bare. In the equation, * marks a group on the surface.", "molecules": ["arsine"], "series": [{"series": "dissociative adsorption, as the crystal changes (reaction: AsH₃(g) → AsH₂* + H*; face: (001)-2×1; cover of the other sites: none; strain: that of growth on Si; at the two atoms of one dimer (bare Si and bare Ge))", "what_changes": "the crystal", "here": "Si₀.₇₅Ge₀.₂₅"}, {"series": "dissociative adsorption, as the site's atoms change (reaction: AsH₃(g) → AsH₂* + H*; crystal: Si₀.₇₅Ge₀.₂₅; face: (001)-2×1; cover of the other sites: none; site: the two atoms of one dimer; strain: that of growth on Si)", "what_changes": "the site's atoms", "here": "at the two atoms of one dimer (bare Si and bare Ge)"}, {"series": "dissociative adsorption, as the reaction changes (crystal: Si₀.₇₅Ge₀.₂₅; face: (001)-2×1; cover of the other sites: none; strain: that of growth on Si; at the two atoms of one dimer (bare Si and bare Ge))", "what_changes": "the reaction", "here": "AsH₃(g) → AsH₂* + H*"}], "method": {"slab": "The slab has 7 atomic layers, and was built, before its strain, at the weighted mean of the r²SCAN+rVV10 lattice constants of Si and Ge. Its atoms are in one fixed random arrangement, apart from the site's, and other arrangements would give other values. Its lowest two layers are held, as is the underside's ending of H. The top's reconstruction and cover were chosen, and weren't tested against others. For this record DFT relaxed all but the 64 held atoms of the slab's 144 (Ge₂₈Si₈₄H₃₂), in a periodic cell of 15.37 by 15.37 Å at 90° (2.36 nm²) that is 25 Å high.", "dft": "Plane-wave PAW DFT in our DFT code, with a cutoff of 510 eV (around which the plane waves fade out), the single k-point (0.25, 0.25), Gaussian smearing of 0.02 eV and a dipole correction. Each gas is one molecule in a box, at the same cutoff. Structures were converged on r²SCAN+rVV10's own forces, to 0.03 eV/Å unless a doubt says otherwise, by our optimiser, in which a learned potential only chooses the next point. Each energy is then a single point with a search for lower electronic states, magnetic ones included. The values in HSE06-D3(BJ), rev-vdW-DF2 and RPBE are such single points on r²SCAN+rVV10's structures, and not those methods' own minima or saddles. RPBE has no dispersion term, so can put a state that dispersion binds, as it does a large adsorbed molecule, far too high.", "search": "Paths were searched with the potential PET-MAD (PET-MAD-S 1.6, learned from r²SCAN without spin), with D3(BJ) added. From 2 choices of reacting atoms it relaxed 204 poses with the bonds half made, tried to climb from 26 of them to saddles, and drove the bonds from 20 other starts, and found 28 paths, repeats included. The choices were of these sorts: AsH₂ goes to the Si atom and H to the Ge atom; AsH₂ goes to the Ge atom and H to the Si atom. Some of those tries were on this slab with its other bare atoms of group IV capped by H, since the potential can let them catch the fragments. A saddle from there was only a first guess on the bare slab. One of the lowest paths was then tried in DFT. Each saddle has a negative curvature in DFT, and was followed down on both sides. A lower path, or another reaction altogether, may exist. Any barrier between the gas and the path's start wasn't searched for in DFT.", "zero_point_terms": "They are harmonic, from the vibrations of 10 atoms at and around the reacting bonds, with all the others held. Each is for r²SCAN+rVV10's own states, and needn't suit a method whose value is between others.", "warnings": "The optimiser's points go through the program's interface for dynamics, which can warn of a trajectory's energy whenever the search jumps to an unrelated structure. A real change of electronic state at a given structure shows against its single point, and is then listed as a doubt."}, "known_errors": ["This sort of step missed our check against measurements. Against 3 measured activation energies of hydrides' and HCl's sticking on Si(001) and Ge(001), with zero-point terms added and the lowest of our mechanisms for each, r²SCAN+rVV10 was off by 0.33 eV on average (98% of their mean size), and too low in each. On the same structures the error was 0.26 eV (77%) in HSE06-D3(BJ), 0.21 eV (62%) in rev-vdW-DF2, 0.19 eV (57%) in RPBE. An apparent activation energy of sticking is only a rough measure of the saddle's energy from the gas.", "In 94 random steps of this kind, a second search with two to four times the tries found a path more than 0.1 eV lower, or one with no barrier, in 6, where barriers averaged 1.0 eV. Six slower ones hadn't ended, and neither search can find a mechanism that wasn't among its routes.", "On our structures, mostly of non-metals, VASP's single points repeated 133 of r²SCAN+rVV10's barriers to 0.008 eV on average (1% of their mean size), and 159 reaction energies to 0.012 eV (1%). A finer k-mesh moved such values by under 0.01 eV on average (under 1%), and by 0.17 eV at most.", "Energies are electronic ones, extrapolated to no smearing, with no zero-point, thermal or entropy terms and no spin–orbit coupling. They hold for this slab and coverage, and the slab's size wasn't varied for this case."], "doubts": ["Some of these results are doubtful; see the notes after them."], "reacting_bonds": {"site_and_mechanism": "AsH₂ goes to the Si atom and H to the Ge atom", "bonds_to_form": ["As145–Si11", "H146–Ge12"], "bonds_to_break": ["As145–H146"]}, "outcome": "One saddle was found on the path.", "values": [{"quantity": "barrier", "definition": "The energy of the saddle less that of the path's start.", "eV": {"r²SCAN+rVV10": 0.71, "HSE06-D3(BJ)": 0.82, "rev-vdW-DF2": 0.71, "RPBE": 0.69}, "agreement": "The slab's 3 methods with dispersion span 0.11 eV, or 15% of r²SCAN+rVV10's value.", "zero_point_term_to_add_eV": {"r²SCAN+rVV10": -0.09}}, {"quantity": "saddle's energy from the gas", "definition": "The energy of the saddle less that of the reactants apart. It's negative where the saddle lies below the gas's level.", "eV": {"r²SCAN+rVV10": -0.3, "HSE06-D3(BJ)": -0.37, "rev-vdW-DF2": -0.12, "RPBE": 0.3}, "agreement": "The slab's 3 methods with dispersion agree on the sign, and span 0.25 eV, or 83% of r²SCAN+rVV10's value. RPBE, without dispersion, has the opposite sign to r²SCAN+rVV10.", "zero_point_term_to_add_eV": {"r²SCAN+rVV10": -0.02}}, {"quantity": "reverse barrier", "definition": "The energy of the saddle less that of the path's end.", "eV": {"r²SCAN+rVV10": 1.72, "HSE06-D3(BJ)": 1.75, "rev-vdW-DF2": 1.59, "RPBE": 1.6}, "agreement": "The slab's 3 methods with dispersion span 0.16 eV, or 9% of r²SCAN+rVV10's value.", "zero_point_term_to_add_eV": {"r²SCAN+rVV10": -0.07}}, {"quantity": "adsorption energy", "definition": "The energy of the path's start less that of the reactants apart. It's negative where the gas binds. In that state Si11–As145 formed already, though none of the step's bonds has parted. Only places near the reacting sites were searched.", "eV": {"r²SCAN+rVV10": -1.01, "HSE06-D3(BJ)": -1.19, "rev-vdW-DF2": -0.83, "RPBE": -0.39}, "agreement": "The slab's 3 methods with dispersion agree on the sign, and span 0.36 eV, or 36% of r²SCAN+rVV10's value. RPBE, without dispersion, has the same sign as r²SCAN+rVV10.", "zero_point_term_to_add_eV": {"r²SCAN+rVV10": 0.07}}, {"quantity": "reaction energy", "definition": "The energy of the path's end less that of the reactants apart. It's negative where the step releases energy. The product is the minimum in which this path ends, and may not be the lowest.", "eV": {"r²SCAN+rVV10": -2.03, "HSE06-D3(BJ)": -2.12, "rev-vdW-DF2": -1.71, "RPBE": -1.29}, "agreement": "The slab's 3 methods with dispersion agree on the sign, and span 0.41 eV, or 20% of r²SCAN+rVV10's value. RPBE, without dispersion, has the same sign as r²SCAN+rVV10.", "zero_point_term_to_add_eV": {"r²SCAN+rVV10": 0.06}}, {"quantity": "reaction energy to the lowest product found", "definition": "The same equation's energy, to the lowest product of a separate search over sites and conformers, which a learned potential proposed and DFT relaxed. No path to that product was calculated. This case's series take this value. Its route or site, before it relaxed: AsH₂ goes to the Ge atom and H to the Si atom. In it Si11 is bonded to H146, Si27, Ge23 and Ge12; Ge12 is bonded to Si28, Si24, Si11 and As145; As145 is bonded to H147, H148 and Ge12; H146 is bonded to Si11.", "eV": {"r²SCAN+rVV10": -2.09, "HSE06-D3(BJ)": -2.16, "rev-vdW-DF2": -1.8, "RPBE": -1.41}, "agreement": "The slab's 3 methods with dispersion agree on the sign, and span 0.36 eV, or 17% of r²SCAN+rVV10's value. RPBE, without dispersion, has the same sign as r²SCAN+rVV10."}], "rate_constants": {"about": "log₁₀ of rates in s⁻¹ over one saddle at one site, by harmonic transition-state theory. Each takes its method's energies, and r²SCAN+rVV10's quantum vibrations of the atoms that the zero-point terms cover, with those under 50 cm⁻¹ raised to that. The spread is that of the methods with dispersion. It isn't the whole error, since tunnelling, other paths, anharmonic motion and the other atoms' entropy are left out. None is given where a barrier is too low for the theory, or from a molecule that the method binds by under 3kT. They haven't been checked against measurements, and aren't rates of growth or etching.", "tables": [{"of": "From the gas over the saddle. It's for a free site and an ideal gas at 1 Torr, and holds while adsorbed molecules mostly desorb again. None is given where they would mostly fill the site.", "rates": [{"celsius": 400, "log10_per_second": {"r²SCAN+rVV10": 4.2, "HSE06-D3(BJ)": null, "rev-vdW-DF2": 2.8, "RPBE": -0.3}}, {"celsius": 600, "log10_per_second": {"r²SCAN+rVV10": 3.8, "HSE06-D3(BJ)": 4.2, "rev-vdW-DF2": 2.8, "RPBE": 0.3}, "spread_in_decades": 1.4}, {"celsius": 800, "log10_per_second": {"r²SCAN+rVV10": 3.6, "HSE06-D3(BJ)": 3.9, "rev-vdW-DF2": 2.8, "RPBE": 0.8}, "spread_in_decades": 1.1}, {"celsius": 1000, "log10_per_second": {"r²SCAN+rVV10": 3.5, "HSE06-D3(BJ)": 3.8, "rev-vdW-DF2": 2.8, "RPBE": 1.1}, "spread_in_decades": 1.0}]}, {"of": "From the path's start over the saddle. The molecule can desorb instead, so this doesn't rank gases by how readily they react.", "rates": [{"celsius": 400, "log10_per_second": {"r²SCAN+rVV10": 7.7, "HSE06-D3(BJ)": 6.9, "rev-vdW-DF2": 7.8, "RPBE": 7.9}, "spread_in_decades": 0.9}, {"celsius": 600, "log10_per_second": {"r²SCAN+rVV10": 8.9, "HSE06-D3(BJ)": 8.2, "rev-vdW-DF2": 8.9, "RPBE": 9.0}, "spread_in_decades": 0.7}, {"celsius": 800, "log10_per_second": {"r²SCAN+rVV10": 9.6, "HSE06-D3(BJ)": 9.0, "rev-vdW-DF2": 9.6, "RPBE": 9.7}, "spread_in_decades": 0.6}, {"celsius": 1000, "log10_per_second": {"r²SCAN+rVV10": 10.1, "HSE06-D3(BJ)": 9.6, "rev-vdW-DF2": 10.1, "RPBE": null}, "spread_in_decades": 0.5}]}, {"of": "Backwards from the path's end over the saddle.", "rates": [{"celsius": 400, "log10_per_second": {"r²SCAN+rVV10": 0.4, "HSE06-D3(BJ)": 0.3, "rev-vdW-DF2": 1.4, "RPBE": 1.4}, "spread_in_decades": 1.1}, {"celsius": 600, "log10_per_second": {"r²SCAN+rVV10": 3.3, "HSE06-D3(BJ)": 3.2, "rev-vdW-DF2": 4.1, "RPBE": 4.1}, "spread_in_decades": 0.9}, {"celsius": 800, "log10_per_second": {"r²SCAN+rVV10": 5.2, "HSE06-D3(BJ)": 5.0, "rev-vdW-DF2": 5.8, "RPBE": 5.8}, "spread_in_decades": 0.8}, {"celsius": 1000, "log10_per_second": {"r²SCAN+rVV10": 6.4, "HSE06-D3(BJ)": 6.3, "rev-vdW-DF2": 6.9, "RPBE": 6.9}, "spread_in_decades": 0.6}]}]}, "notes": ["HSE06-D3(BJ)'s values are less sure, since the program warned of the surface before the step, the path's start, the saddle and the path's end (dispersion reference change)."], "states": {"about": "All of these are r²SCAN+rVV10's, unless a key names another method. An atom's number is its place in the cell, and a bonded neighbour is any atom within about 1.3 times the sum of the covalent radii, which at a saddle can be a mere contact. Energies count from the surface before the step, with any arriving gas far away. An imaginary wavenumber is from DFT's curvature along a direction that the optimiser's model gave, so its size is a lower limit. Stiff vibrations are the harmonic ones above 1300 cm⁻¹, of the atoms around the reacting bonds alone. Bader's charges are left out where their basins were doubtful, and on a slab with covalent bonds between like atoms, where their signs can mislead. Löwdin's are on another scale, and are too positive by the electrons that their orbitals miss, as their mean shows. A slab's gap and edges are those of the whole thin slab at its k-points, surface states and underside included, so they aren't the material's own. Those points omit Γ, so they can overstate even the slab's gap, and serve only to compare states. Where a molecule has no bound empty level, its LUMO is a state of its box. The dipole is the whole cell's, and is positive where its positive end is on top.", "in_order": [{"state": "the surface before the step", "is": "a minimum", "bonded_neighbours_Å": {"Si11": "Si27 2.32, Ge23 2.35, Ge12 2.43", "Ge12": "Si11 2.43, Si28 2.46, Si24 2.47"}, "loewdin_charges_e": {"Si11": 0.28, "Ge12": -0.16, "mean of all atoms": 0.04}, "gap_eV": {"r²SCAN+rVV10": 0.7, "HSE06-D3(BJ)": 1.08}, "band_edges_from_the_vacuum_eV": {"r²SCAN+rVV10": {"highest_filled": -5.33, "lowest_empty": -4.63}, "HSE06-D3(BJ)": {"highest_filled": -5.48, "lowest_empty": -4.4}}, "dipole_e_Å": -0.25}, {"state": "the arriving gas", "is": "a molecule of AsH₃", "lengths_Å": {"As145–H146": 1.52}, "stiff_vibrations_per_cm": [2189, 2204, 2204], "bonded_neighbours_Å": {"As145": "H148 1.52, H147 1.52, H146 1.52", "H146": "As145 1.52"}, "loewdin_charges_e": {"As145": 0.09, "H146": 0.03, "mean of all atoms": 0.04}, "homo_lumo_gap_eV": {"r²SCAN+rVV10": 6.79, "HSE06-D3(BJ)": 6.85}}, {"state": "the path's start", "is": "a minimum", "energy_eV": -1.01, "lengths_Å": {"As145–Si11": 2.42, "H146–Ge12": 4.43, "As145–H146": 1.5}, "stiff_vibrations_per_cm": [2112, 2255, 2275], "bonded_neighbours_Å": {"Si11": "Si27 2.34, Ge23 2.39, Ge12 2.50, As145 2.42", "Ge12": "Si28 2.47, Si24 2.47, Si11 2.50", "As145": "H147 1.50, H146 1.50, H148 1.51, Si11 2.42", "H146": "As145 1.50"}, "loewdin_charges_e": {"Si11": 0.14, "Ge12": -0.21, "As145": 0.44, "H146": 0.07, "mean of all atoms": 0.04}, "gap_eV": {"r²SCAN+rVV10": 0.72, "HSE06-D3(BJ)": 1.1}, "dipole_e_Å": 0.23}, {"state": "the saddle", "is": "a saddle", "energy_eV": -0.3, "lengths_Å": {"As145–Si11": 2.39, "H146–Ge12": 2.05, "As145–H146": 1.68}, "angles_deg": {"H146–As145–Si11": 85, "As145–H146–Ge12": 116}, "imaginary_wavenumber_per_cm": 855, "stiff_vibrations_per_cm": [1346, 2103, 2241], "bonded_neighbours_Å": {"Si11": "Si27 2.33, Ge23 2.38, Ge12 2.48, As145 2.39", "Ge12": "Si28 2.43, Si24 2.43, Si11 2.48", "As145": "H147 1.50, H148 1.52, H146 1.68, Si11 2.39", "H146": "As145 1.68"}, "loewdin_charges_e": {"Si11": 0.12, "Ge12": -0.19, "As145": 0.28, "H146": 0.06, "mean of all atoms": 0.04}, "gap_eV": {"r²SCAN+rVV10": 0.73, "HSE06-D3(BJ)": 1.12}, "dipole_e_Å": 0.14}, {"state": "the path's end", "is": "a minimum", "energy_eV": -2.03, "lengths_Å": {"As145–Si11": 2.38, "H146–Ge12": 1.53, "As145–H146": 4.0}, "stiff_vibrations_per_cm": [2069, 2124, 2148], "bonded_neighbours_Å": {"Si11": "Si27 2.34, As145 2.38, Ge23 2.39, Ge12 2.44", "Ge12": "H146 1.53, Si28 2.40, Si24 2.40, Si11 2.44", "As145": "H147 1.52, H148 1.52, Si11 2.38", "H146": "Ge12 1.53"}, "loewdin_charges_e": {"Si11": 0.16, "Ge12": 0.05, "As145": 0.03, "H146": -0.01, "mean of all atoms": 0.04}, "gap_eV": {"r²SCAN+rVV10": 0.73, "HSE06-D3(BJ)": 1.11}, "dipole_e_Å": -0.21}]}, "structures": {"about": "Positions in Å of the reacting groups and the atoms that hold them, with the vacuum along +z. The slab is periodic in its plane, so two bonded atoms may be printed a cell apart. The minima and saddles are r²SCAN+rVV10's.", "the path's start": "Si11 8.56 7.74 14.96; Ge12 10.97 7.69 15.59; Ge23 7.81 5.70 13.98; Si24 11.42 5.87 13.99; Si27 7.86 9.72 13.91; Si28 11.42 9.49 13.96; As145 7.25 7.78 16.99; H146 7.45 8.85 18.02; H147 7.33 6.55 17.83; H148 5.75 7.86 16.75", "the saddle": "Si11 8.44 7.74 14.98; Ge12 10.89 7.69 15.39; Ge23 7.79 5.67 14.01; Si24 11.45 5.81 13.96; Si27 7.84 9.74 13.93; Si28 11.44 9.55 13.92; As145 8.42 7.92 17.37; H146 10.08 8.10 17.23; H147 8.35 6.51 17.87; H148 7.33 8.57 18.20", "the path's end": "Si11 8.32 7.75 15.18; Ge12 10.76 7.69 15.20; Ge23 7.81 5.73 14.00; Si24 11.42 5.77 13.92; Si27 7.86 9.69 13.95; Si28 11.44 9.59 13.90; As145 7.49 7.94 17.40; H146 11.40 7.70 16.60; H147 7.43 6.43 17.56; H148 6.06 7.98 16.87"}, "notes_on_the_results": {"doubts": ["The program warned of the lowest product in HSE06-D3(BJ) (dispersion reference change)."]}, "run_times": ["relaxations with the learned potential PET-MAD and D3(BJ) (144 atoms): 68 s on 8 vCPUs (Intel Xeon).", "r²SCAN+rVV10 relaxation in our DFT code, with the learned potential PET-MAD choosing the steps, 10 runs (144 to 148 atoms): 75 to 165 s each on 16 vCPUs (AMD EPYC).", "r²SCAN+rVV10 single point in our DFT code, with a search for lower electronic states, 13 runs (144 to 148 atoms): 185 to 482 s each on 16 vCPUs (AMD EPYC, AMD EPYC 9755, Intel Xeon).", "search for the step's paths with the learned potential PET-MAD and D3(BJ), 2 runs (148 to 162 atoms): 2,443 to 6,139 s each on 16 vCPUs (AMD EPYC).", "r²SCAN+rVV10 relaxation of a molecule in our DFT code, with the learned potential PET-MAD choosing the steps (4 atoms): 14 s on 8 vCPUs (AMD EPYC).", "r²SCAN+rVV10 single point of a molecule in our DFT code, with a search for lower electronic states (4 atoms): 15 s on 8 vCPUs (AMD EPYC).", "r²SCAN+rVV10 search for saddles and their ends in our DFT code, with the learned potential PET-MAD choosing the steps (148 atoms): 824 s on 16 vCPUs (AMD EPYC).", "search for the lowest product with the learned potential PET-MAD and D3(BJ) (148 atoms): 313 s on 16 vCPUs (AMD EPYC).", "rev-vdW-DF2 single point in our DFT code, with a search for lower electronic states, 2 runs (144 to 148 atoms): 108 to 202 s each on 16 vCPUs (AMD EPYC, AMD EPYC 9755).", "RPBE single point in our DFT code, with a search for lower electronic states, 2 runs (144 to 148 atoms): 105 to 159 s each on 16 vCPUs (AMD EPYC, AMD EPYC 9755).", "HSE06-D3(BJ) single point in our DFT code, with a search for lower electronic states (148 atoms): 30 s on one H100.", "rev-vdW-DF2 single point of a molecule in our DFT code, with a search for lower electronic states (4 atoms): 11 s on 8 vCPUs (AMD EPYC).", "RPBE single point of a molecule in our DFT code, with a search for lower electronic states (4 atoms): 7 s on 8 vCPUs (AMD EPYC).", "HSE06-D3(BJ) single point of a molecule in our DFT code, with a search for lower electronic states (4 atoms): 12 s on 8 vCPUs (AMD EPYC).", "HSE06-D3(BJ) single point in our DFT code, with a search for lower electronic states (144 atoms): 26 s on one H200.", "rev-vdW-DF2 single points on 3 structures in our DFT code, with a search for lower electronic states (148 atoms): 340 s on 16 vCPUs (Intel Xeon).", "RPBE single points on 3 structures in our DFT code, with a search for lower electronic states (148 atoms): 267 s on 16 vCPUs (AMD EPYC).", "HSE06-D3(BJ) single points on 3 structures in our DFT code, with a search for lower electronic states (148 atoms): 78 s on one H200.", "r²SCAN+rVV10 force constants by finite differences in our DFT code, 4 runs (144 to 148 atoms): 808 to 1,161 s each on 16 vCPUs (AMD EPYC).", "r²SCAN+rVV10 force constants by finite differences in our DFT code (4 atoms): 38 s on 8 vCPUs (AMD EPYC)."]}